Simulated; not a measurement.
{"formula": "BeSe", "space_group": "F-43m", "property": "relaxed structure and ground state", "method": {"name": "r²SCAN+rVV10", "program": "dft", "in_general": "The crystal is relaxed with density functional theory in a plane-wave PAW code, using r²SCAN+rVV10, with spin. That is r²SCAN, a meta-GGA functional, with the nonlocal rVV10 term for dispersion forces. DFT starts from a learned potential's guess (PET-MAD or PET-OMat) where that lies near the starting structure, and from the starting structure too where the guess goes far. A few collinear magnetic orders are tried wherever a moment survives, and the relaxation keeps the starting symmetry unless such an order lowers it. All this is at 0 K, for perfectly ordered crystals, without zero-point energy, spin–orbit coupling or a Hubbard U."}, "values": {"volume_Å3_per_atom": 17.05, "density_g_per_cm3": 4.28, "formation_energy_eV_per_atom": -0.943, "cohesive_energy_eV_per_atom": 4.24, "band_gap_eV": 3.05, "least_direct_gap_eV": 5.05, "magnetic_order": "none"}, "structure": {"cell": {"a": 5.148}, "sites": [["Be", "4a", 0, 0, 0], ["Se", "4c", 0.25, 0.25, 0.25]], "relaxed_in": "r²SCAN+rVV10", "starting_structure": "a calculated one from the Materials Project", "before_relaxation": {"space_group": "F-43m", "cell": {"a": 5.168}, "sites": [["Be", "4a", 0, 0, 0], ["Se", "4c", 0.25, 0.25, 0.25]]}}, "notes_on_the_results": {"notes": ["Relaxed BeSe: space group F-43m, 2 atoms in the primitive cell, 17.05 Å³ per atom, 4.28 g/cm³", "Neighbours: Be has 4 Se at 2.23 Å [BeSe₄ tetrahedron]. Se has 4 Be at 2.23 Å. The shortest Be–Be distance is 3.64 Å.", "Formation energy: −0.943 eV per atom, from hcp Be (space group P6_3/mmc) and trigonal Se (space group P3_121).", "Magnetism: no moments survive from a start with parallel spins.", "Band gap (r²SCAN+rVV10): 3.05 eV, indirect, from Γ to X. The least direct gap is 5.05 eV, at Γ."]}, "run_times": {"this_calculation": ["r²SCAN+rVV10 single point, 2 runs (2 atoms): 3 s (7×7×7 k-mesh, spin-polarised) and 3 s (10×10×10 k-mesh) on 4 vCPUs.", "r²SCAN+rVV10 relaxation (2 atoms, 7×7×7 k-mesh, 4 steps): 3 s on 4 vCPUs (AMD EPYC).", "r²SCAN+rVV10 single point with band energies, 2 runs (2 atoms, 7×7×7 k-mesh): 5 s (bands at 11 k-points) and 6 s (bands at 68 k-points) on 4 vCPUs (Intel Xeon).", "Together these used 80 vCPU-seconds."]}}